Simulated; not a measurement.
{"formula": "CsSO3F", "space_group": "P2_1/c", "property": "elastic stiffness", "method": {"name": "r²SCAN, from the stresses under strains of about 1% with the atoms relaxed, at 0 K", "program": "dft", "known_error": "In our tests of r²SCAN on semiconductors and insulators without moments, the bulk modulus was typically 6% from the measured one (167 crystals), and the shear modulus 4%, mostly too high (57)."}, "notes": ["The constants are the independent ones, in Voigt's notation, with x along a and y in the plane of a and b.", "The first three moduli are a polycrystal's, as Hill's means of Reuss's and Voigt's bounds, and they give the sound speeds and the Debye temperature. The hydrostatic bulk modulus is a single crystal's, in the limit of zero pressure. The minimum conductivity is Cahill's estimate of what vibrations alone would carry in the same solid fully disordered, at high temperature, and isn't the crystal's.", "An elastically stable crystal can still have unstable vibrations.", "The remaining notes are on the crystal's structure and ground state.", "The gap in r²SCAN is typically 20 to 30% too narrow, by our tests."], "caution": "The crystal's structure or ground state is in some doubt; see the notes after the results.", "values": {"bulk_modulus_GPa": 17.5, "shear_modulus_GPa": 8.2, "young_modulus_GPa": 21.4, "poisson_ratio": 0.3, "elastically_stable": true, "elastic_constants_GPa": {"C11": 35.3, "C12": 13.0, "C13": 12.1, "C22": 32.9, "C23": 8.4, "C33": 26.3, "C44": 6.6, "C55": 7.4, "C66": 8.2, "C15": 0.2, "C25": -0.7, "C35": -3.2, "C46": -0.3}, "density_g_per_cm3": 3.43, "hydrostatic_bulk_modulus_GPa": 17.0, "bulk_modulus_bounds_GPa": [17.0, 17.9], "shear_modulus_bounds_GPa": [8.0, 8.5], "universal_anisotropy_index": 0.38, "bulk_over_shear_modulus": 2.12, "young_moduli_along_x_y_z_GPa": [26.6, 27.4, 20.2], "linear_compressibilities_along_x_y_z_per_TPa": [11.6, 18.9, 28.3], "longitudinal_sound_speed_km_per_s": 2.88, "transverse_sound_speed_km_per_s": 1.55, "mean_sound_speed_km_per_s": 1.73, "debye_temperature_K": 194, "minimum_lattice_thermal_conductivity_W_per_m_K": 0.47}, "structure": {"cell": {"a": 7.935, "b": 7.89, "c": 8.14, "beta": 118.2}, "sites": [["Cs", "4e", 0.2358, 0.1096, 0.2419], ["S", "4e", 0.2383, 0.5915, 0.2326], ["O", "4e", 0.0967, 0.7127, 0.1144], ["O", "4e", 0.1855, 0.0094, 0.8492], ["O", "4e", 0.336, 0.4997, 0.149], ["F", "4e", 0.4064, 0.7123, 0.3817]], "relaxed_in": "r²SCAN", "starting_structure": "a calculated one from the Materials Project"}, "ground_state": {"method": "r²SCAN", "program": "dft", "energy_above_hull_meV_per_atom": 0, "magnetic_order": "none"}, "notes_on_the_results": {"notes": ["The remaining notes are on the crystal's structure and ground state.", "The crystal's relaxation moved far from the starting structure."]}, "run_times": {"this_property": ["r²SCAN relaxation in a fixed cell for the elastic constants, 9 runs (24 atoms, 48 k-points): from 19 s (4 steps) to 41 s (7 steps) on 16 vCPUs (AMD EPYC), summing to 4.4 min."]}}